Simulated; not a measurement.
{"material": "amorphous SiO₂/largely crystalline HfO₂ with an oxide layer of 75% Te and 25% Zr", "family": "dipole layers between amorphous silica and largely crystalline hafnia", "design": {"dopant": "Te", "codopant": "Zr", "share": 25}, "added_cations_1e14_per_cm2": {"Te": 5.44, "Zr": 1.81}, "method": "Learned potentials made this structure. NEP89 quenched the two films, and PET-MAD relaxed them, and then, with every mass set to 25 u, melted the middle of the stack at 5000 K, held it at 3200 K for 4.5 ps, cooled it to 1400 K in 9 ps and then to 100 K, and relaxed it. r²SCAN at 500 eV (PAW, Γ point, dipole correction) then relaxed it for up to 12 steps, towards 0.12 eV/Å. Atoms tagged 0 stayed where the potentials put them, and those tagged 2 moved as one body. The undoped stacks' and crystalline oxides' values were calculated beforehand in the DFT code, with the same PAW files. A threshold shift is the vacuum step of a blank, which is the same stack with a layer of HfO₂, less this stack's.", "check_against_measurements": "This method missed its check: for six elements, differences between mean shifts were 0.32 V off, where 0.25 was allowed and predicting no change gives 0.44. That supports a large change's direction, and not its size. The other quantities are unchecked. No measured shift was compared for Te. No measured shift was compared for Zr.", "limits": "There is no silicon channel, gate metal or fixed charge, and the layer was put at the interface by hand. The potentials have no explicit long-range electrostatics. PET-MAD's energies favour large dipoles more than r²SCAN's do, so it probably exaggerates differences between layers. The slab's free faces can set its gap. The melt's height is fixed by an assumed volume for each oxide, which the added thickness mostly repeats.", "note": "This is one small glass. Its step scatters from glass to glass by 0.6 to 1.2 V, depending on the layer, so only the mean of many is a prediction. A state's shares are as the DFT code divides it among the atoms, and another division would give other shares.", "zero_of_the_shifts": "The blank only adds HfO₂ to HfO₂, which should shift nothing, yet its vacuum step lies 0.26 ± 0.05 V from that of the stack with no layer, for an unknown cause. So the zero of these shifts is unsure by about that much, and those from the blank were mostly more negative than the measured ones.", "threshold_shift_of_all_cells_V": {"mean": -0.697, "standard_error": 0.067, "cells": 126, "mean_from_the_stack_with_no_layer": -0.439}, "r2SCAN": {"vacuum_step_hafnia_less_silica_eV": -0.174, "slab_gap_eV": 3.017, "highest_filled_state_shares": {"O": 0.96, "Si": 0.0, "Hf": 0.04, "Te": 0.0, "Zr": 0.0}, "lowest_empty_state_shares": {"O": 0.45, "Si": 0.01, "Hf": 0.0, "Te": 0.52, "Zr": 0.01}, "threshold_shift_V": -1.221, "largest_force_left_eV_per_angstrom": 0.093, "dopants": {"Te": {"effective_coordination_number": 3.42, "oxygen_bond_angstrom": 1.928, "share_of_its_oxygens_on_Si": 0.32, "share_of_its_oxygens_on_Hf": 0.37}, "Zr": {"effective_coordination_number": 4.81, "oxygen_bond_angstrom": 2.043, "share_of_its_oxygens_on_Si": 0.27, "share_of_its_oxygens_on_Hf": 0.36}}, "Si_O_Si_bridges": 44, "oxygens_on_one_Si": 8, "O_O_bonds": 0}, "structure_from_the_learned_potentials": {"cell_angstrom": [10.5, 10.5, 30.0], "elements": "O O Si O Si O O O O O Si Si O O O O O O O Si O O Si O O O O O Si O O O O Si O Si O Si O O Si O O O Si O O O Si O Si Si Si Si Si O O O O O O O O O Si Si Si Si O Si O Si O O O Hf O O O O O O O Hf Hf O O O O O Hf Hf O O O O O O Hf Hf O O Hf O Hf O O Hf Hf O Hf Hf O O Hf O Hf O O Hf O O O O O O Hf O Hf O O Hf O O O Hf O Hf Hf O O Hf Hf O O O O O Te Te O O Zr O O O O O O Zr Te O Te O Te O Te O", "tags": "111011001000011111000100110010101011101010011011010000000011000001111111212212121112222111212211112111111221122112221222212122221122111211222112111111111111111111111111", "positions_angstrom": [[9.93, 0.605, 13.961], [10.256, 3.988, 9.342], [1.296, 0.674, 9.352], [2.556, 7.418, 8.778], [1.815, 2.477, 11.791], [2.839, 3.754, 11.86], [2.048, 0.667, 7.951], [3.734, 3.728, 6.017], [1.387, 9.634, 9.887], [0.396, 8.59, 7.733], [4.088, 7.032, 8.428], [5.14, 9.681, 6.899], [4.251, 5.845, 7.34], [0.355, 3.174, 11.847], [5.38, 0.087, 12.318], [8.718, 2.441, 10.758], [0.232, 7.31, 10.104], [1.043, 5.764, 12.091], [7.866, 5.01, 7.628], [4.957, 4.532, 6.702], [5.914, 10.472, 8.1], [8.15, 0.046, 9.477], [1.022, 4.642, 8.591], [4.654, 8.32, 7.638], [7.0, 4.277, 10.003], [6.446, 9.015, 10.344], [7.579, 8.41, 7.929], [7.849, 2.363, 8.368], [9.721, 3.733, 10.853], [9.134, 9.117, 5.857], [9.76, 6.043, 14.981], [1.551, 3.405, 7.679], [9.592, 7.381, 12.61], [1.189, 8.236, 9.081], [7.612, 9.335, 12.826], [9.029, 7.206, 14.137], [5.374, 7.907, 12.248], [7.139, 3.821, 8.448], [3.336, 6.418, 11.661], [9.204, 5.132, 5.485], [2.339, 5.208, 11.335], [6.347, 9.361, 5.823], [3.873, 10.435, 6.226], [2.099, 5.048, 9.724], [6.232, 9.259, 11.932], [7.524, 7.031, 5.742], [5.62, 5.321, 11.91], [2.021, 1.643, 10.425], [2.306, 0.413, 6.367], [5.742, 2.576, 11.661], [7.704, 5.474, 6.08], [7.001, 9.549, 8.923], [0.225, 5.644, 5.873], [2.143, 3.384, 6.137], [7.676, 8.526, 6.304], [5.615, 3.677, 7.919], [6.231, 4.824, 5.673], [2.024, 1.841, 5.634], [4.994, 6.738, 9.737], [10.31, 1.224, 9.055], [0.423, 7.21, 5.417], [0.58, 5.734, 7.467], [1.295, 9.807, 5.702], [1.266, 4.502, 5.308], [0.193, 8.676, 6.142], [4.876, 6.665, 11.346], [10.255, 6.501, 11.452], [8.766, 1.516, 9.398], [9.233, 5.241, 11.214], [6.549, 3.981, 11.512], [7.338, 1.367, 13.554], [5.857, 1.535, 12.92], [9.199, 6.814, 22.857], [2.156, 7.75, 19.053], [7.45, 9.566, 24.63], [5.702, 8.278, 24.251], [3.918, 0.169, 20.974], [2.204, 4.294, 22.667], [5.667, 7.837, 18.921], [3.954, 1.884, 24.689], [9.172, 5.282, 19.008], [4.009, 2.845, 20.787], [2.02, 4.821, 15.288], [9.206, 3.035, 24.255], [0.451, 0.45, 23.156], [5.708, 4.286, 22.67], [0.455, 1.884, 24.684], [5.782, 0.099, 19.098], [0.465, 0.158, 20.947], [9.135, 0.187, 18.972], [9.2, 8.278, 24.249], [9.27, 9.32, 20.518], [3.947, 9.568, 24.625], [7.451, 7.126, 24.677], [2.193, 10.476, 18.973], [3.794, 0.683, 17.163], [3.961, 5.416, 20.981], [0.456, 8.117, 20.91], [7.451, 5.695, 23.151], [7.426, 1.387, 19.476], [7.497, 0.17, 21.063], [3.951, 8.123, 20.751], [5.705, 9.197, 20.536], [0.439, 2.87, 20.517], [2.145, 9.217, 20.601], [3.949, 7.128, 24.677], [3.952, 4.323, 24.623], [2.242, 3.867, 20.619], [0.262, 1.624, 18.831], [0.447, 9.569, 24.621], [3.95, 5.697, 23.151], [7.425, 6.706, 19.22], [7.469, 5.432, 20.954], [7.456, 1.882, 24.692], [3.952, 0.45, 23.163], [0.453, 4.325, 24.618], [3.997, 6.652, 19.266], [5.705, 9.536, 22.672], [2.202, 6.816, 22.853], [5.706, 3.032, 24.257], [2.204, 1.564, 22.869], [2.393, 2.58, 18.873], [5.701, 6.81, 22.86], [4.496, 5.906, 14.416], [2.199, 9.54, 22.667], [9.204, 4.289, 22.667], [2.204, 3.036, 24.253], [5.705, 1.561, 22.875], [4.053, 1.347, 19.301], [8.969, 2.639, 18.932], [9.202, 1.564, 22.871], [7.453, 0.447, 23.164], [0.428, 5.378, 21.004], [3.839, 3.301, 16.486], [5.701, 5.36, 19.029], [2.2, 8.28, 24.246], [7.914, 6.51, 17.131], [5.705, 4.037, 20.519], [0.451, 5.699, 23.145], [7.456, 4.322, 24.625], [9.196, 9.539, 22.67], [9.159, 3.98, 20.546], [0.433, 6.67, 19.407], [0.452, 7.129, 24.673], [1.946, 1.471, 13.035], [5.731, 2.571, 18.906], [0.775, 0.507, 16.933], [0.476, 3.059, 17.304], [9.285, 5.258, 16.792], [8.235, 10.276, 14.44], [6.441, 3.945, 15.633], [7.406, 2.87, 20.881], [6.361, 5.254, 14.112], [9.279, 8.66, 14.815], [9.295, 7.824, 19.067], [4.89, 2.096, 14.142], [3.533, 6.208, 17.094], [7.445, 6.844, 14.138], [7.459, 8.174, 20.701], [2.082, 4.147, 17.308], [1.074, 1.32, 14.776], [7.445, 4.089, 12.844], [2.932, 6.442, 15.321], [2.214, 10.34, 14.978], [5.376, 2.41, 16.035], [2.254, 5.169, 19.093], [2.382, 9.935, 17.032], [0.506, 5.956, 17.351]]}, "structure_after_r2SCAN": {"cell_angstrom": [10.5, 10.5, 30.0], "elements": "O O Si O Si O O O O O Si Si O O O O O O O Si O O Si O O O O O Si O O O O Si O Si O Si O O Si O O O Si O O O Si O Si Si Si Si Si O O O O O O O O O Si Si Si Si O Si O Si O O O Hf O O O O O O O Hf Hf O O O O O Hf Hf O O O O O O Hf Hf O O Hf O Hf O O Hf Hf O Hf Hf O O Hf O Hf O O Hf O O O O O O Hf O Hf O O Hf O O O Hf O Hf Hf O O Hf Hf O O O O O Te Te O O Zr O O O O O O Zr Te O Te O Te O Te O", "tags": "111011001000011111000100110010101011101010011011010000000011000001111111212212121112222111212211112111111221122112221222212122221122111211222112111111111111111111111111", "positions_angstrom": [[9.972, 0.411, 13.747], [10.255, 4.003, 9.348], [1.282, 0.672, 9.343], [2.556, 7.418, 8.778], [1.821, 2.472, 11.755], [2.845, 3.741, 11.831], [2.048, 0.667, 7.951], [3.734, 3.728, 6.017], [1.377, 9.636, 9.885], [0.396, 8.59, 7.733], [4.088, 7.032, 8.428], [5.14, 9.681, 6.899], [4.251, 5.845, 7.34], [0.359, 3.162, 11.843], [5.385, 0.004, 12.243], [8.724, 2.44, 10.756], [0.237, 7.286, 10.069], [1.041, 5.744, 12.062], [7.866, 5.01, 7.628], [4.957, 4.532, 6.702], [5.914, 10.472, 8.1], [8.127, 0.052, 9.502], [1.022, 4.642, 8.591], [4.654, 8.32, 7.638], [7.026, 4.279, 9.995], [6.446, 8.944, 10.3], [7.579, 8.41, 7.929], [7.849, 2.363, 8.368], [9.721, 3.734, 10.86], [9.134, 9.117, 5.857], [9.793, 5.938, 14.793], [1.551, 3.405, 7.679], [9.626, 7.424, 12.555], [1.189, 8.236, 9.081], [7.63, 9.253, 12.751], [9.019, 7.146, 14.057], [5.397, 7.833, 12.221], [7.139, 3.821, 8.448], [3.326, 6.407, 11.641], [9.204, 5.132, 5.485], [2.341, 5.193, 11.314], [6.347, 9.361, 5.823], [3.873, 10.435, 6.226], [2.118, 5.043, 9.7], [6.24, 9.178, 11.888], [7.524, 7.031, 5.742], [5.581, 5.234, 11.869], [2.011, 1.684, 10.359], [2.306, 0.413, 6.367], [5.772, 2.488, 11.539], [7.704, 5.474, 6.08], [7.001, 9.549, 8.923], [0.225, 5.644, 5.873], [2.143, 3.384, 6.137], [7.676, 8.526, 6.304], [5.615, 3.677, 7.919], [6.231, 4.824, 5.673], [2.024, 1.841, 5.634], [4.988, 6.7, 9.724], [10.292, 1.203, 9.033], [0.423, 7.21, 5.417], [0.58, 5.734, 7.467], [1.295, 9.807, 5.702], [1.266, 4.502, 5.308], [0.193, 8.676, 6.142], [4.876, 6.599, 11.336], [10.259, 6.497, 11.429], [8.759, 1.514, 9.406], [9.225, 5.239, 11.227], [6.53, 3.922, 11.481], [7.394, 1.28, 13.387], [5.892, 1.454, 12.804], [9.251, 6.352, 22.56], [2.197, 7.354, 18.762], [7.501, 9.105, 24.334], [5.754, 7.816, 23.954], [3.972, -0.271, 20.678], [2.256, 3.832, 22.371], [5.7, 7.431, 18.623], [4.005, 1.422, 24.393], [9.233, 4.863, 18.662], [4.074, 2.402, 20.493], [2.076, 4.44, 15.031], [9.258, 2.574, 23.959], [0.503, -0.012, 22.86], [5.759, 3.824, 22.374], [0.507, 1.422, 24.388], [5.829, -0.309, 18.805], [0.538, -0.266, 20.603], [9.184, -0.231, 18.713], [9.252, 7.817, 23.953], [9.311, 8.876, 20.228], [3.999, 9.106, 24.328], [7.503, 6.665, 24.381], [2.346, 10.048, 18.664], [3.88, 0.333, 16.838], [4.003, 4.961, 20.683], [0.506, 7.691, 20.626], [7.503, 5.233, 22.854], [7.475, 0.965, 19.195], [7.538, -0.278, 20.762], [4.004, 7.68, 20.476], [5.747, 8.779, 20.243], [0.467, 2.452, 20.246], [2.206, 8.792, 20.303], [4.0, 6.667, 24.38], [4.003, 3.862, 24.326], [2.292, 3.427, 20.341], [0.292, 1.195, 18.6], [0.499, 9.108, 24.325], [4.002, 5.235, 22.854], [7.453, 6.294, 18.926], [7.536, 4.996, 20.632], [7.507, 1.42, 24.395], [4.004, -0.012, 22.866], [0.505, 3.863, 24.322], [4.037, 6.242, 18.996], [5.757, 9.075, 22.376], [2.254, 6.355, 22.556], [5.758, 2.57, 23.961], [2.256, 1.102, 22.572], [2.417, 2.156, 18.618], [5.753, 6.349, 22.564], [4.471, 5.796, 14.282], [2.251, 9.078, 22.37], [9.256, 3.827, 22.371], [2.256, 2.574, 23.956], [5.756, 1.099, 22.579], [4.101, 0.931, 19.019], [9.012, 2.225, 18.636], [9.254, 1.103, 22.575], [7.505, -0.014, 22.867], [0.448, 4.944, 20.709], [3.895, 2.985, 16.365], [5.74, 4.955, 18.746], [2.252, 7.819, 23.95], [7.913, 6.093, 16.836], [5.752, 3.614, 20.224], [0.502, 5.237, 22.849], [7.508, 3.861, 24.329], [9.247, 9.078, 22.374], [9.197, 3.569, 20.241], [0.485, 6.26, 19.136], [0.504, 6.667, 24.376], [1.975, 1.395, 12.927], [5.788, 2.178, 18.58], [0.834, 0.113, 16.716], [0.514, 2.667, 17.043], [9.352, 4.928, 16.489], [8.262, 10.214, 14.319], [6.432, 3.797, 15.598], [7.447, 2.436, 20.587], [6.36, 5.171, 14.127], [9.203, 8.571, 14.814], [9.338, 7.402, 18.779], [4.942, 2.013, 14.018], [3.525, 5.841, 16.865], [7.445, 6.76, 13.984], [7.494, 7.736, 20.402], [2.101, 3.76, 17.067], [1.101, 1.079, 14.629], [7.404, 4.014, 12.828], [2.836, 6.128, 15.152], [2.233, 10.09, 14.706], [5.468, 2.196, 15.908], [2.266, 4.764, 18.844], [2.473, 9.591, 16.724], [0.571, 5.597, 17.057]]}, "run_times": ["melt and quench of 2 cells with the learned potential PET-MAD, 64 runs (168 atoms): 2,189 to 7,628 s each on 4 vCPUs (AMD EPYC, Intel Xeon).", "r²SCAN relaxation, 128 runs (168 atoms): 124 to 956 s each on 16 vCPUs (AMD EPYC, Intel Xeon).", "HSE06 single point, 3 runs (168 atoms): 392 to 545 s each on 16 vCPUs (AMD EPYC)."]}